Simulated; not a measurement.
{"formula": "La6Au5Ge", "space_group": "Immm", "property": "Bader charges", "method": {"name": "r²SCAN, with Bader's analysis of the density", "program": "our DFT code", "known_error": "In our tests on over 100 crystals, our DFT code's and VASP's mean charges of an element differed by 0.01 e in the median, and by about 0.3 e at most, in perchlorates, where our DFT code's match a calculation with all the electrons."}, "notes": ["Sites are numbered by element in the order of the structure's list, and are given only where an element's atoms differ by 0.05 e or more.", "A Bader charge is not an oxidation state: in a salt it's usually smaller, and in an alloy it also counts how the atoms share the space.", "Our own script averages the atoms' charges, and gives any maximum of the density on a bond between two like atoms of a non-metal or metalloid to those atoms.", "Electrons between the atoms, as in an electride, count as an atom's unless the density has a maximum there.", "The values leave out spin–orbit coupling."], "structure": {"cell": {"a": 5.264, "b": 7.549, "c": 16.198}, "sites": [["La", "4g", 0, 0.2557, 0], ["La", "8l", 0, 0.2459, 0.3365], ["Au", "2b", 0, 0.5, 0.5], ["Au", "4i", 0, 0, 0.1672], ["Au", "4j", 0.5, 0, 0.3195], ["Ge", "2c", 0.5, 0.5, 0]], "relaxed_in": "r²SCAN", "starting_structure": "a calculated one from the Alexandria database"}, "values": {"mean_charges_e": {"La": 1.48, "Au": -1.44, "Ge": -1.63}, "charges_of_unlike_sites_e": {"La1": 1.43, "La2": 1.5, "Au1": -1.41, "Au2": -1.48, "Au3": -1.43}, "mean_basin_volumes_Å3": {"La": 22.9, "Au": 30.8, "Ge": 30.7}}, "ground_state": {"method": "r²SCAN", "program": "our DFT code", "energy_above_hull_meV_per_atom": 75, "magnetic_order": "none"}, "run_times": {"this_property": ["Our DFT code, r²SCAN single point with Bader charges (12 atoms, 320 k-points): 20 s on 16 vCPUs (AMD EPYC)."]}}